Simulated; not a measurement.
{"formula": "V3SiS6", "space_group": "P6_3/mcm", "property": "band gap", "method": {"name": "HSE06, without phonons or spin–orbit coupling", "program": "dft", "known_error": "In our tests on 44 magnetic insulators of 3d metals, HSE06 missed the measured gap, mostly an edge of absorption, by 0.7 eV on average, and was usually too wide."}, "notes": ["HSE06 can open a false gap in a magnetic chalcogenide, pnictide or intermetallic compound of V, Cr, Fe, Co or Ni that is really a metal, or make a real gap far too wide: in one of our tests three times the measured one.", "The remaining notes are on the crystal's structure and ground state.", "A non-collinear magnetic order, of which none was calculated, may be lower.", "r²SCAN can choose the wrong magnetic order, or give one to a crystal that really has none."], "caution": "The crystal's structure or ground state is in some doubt; see the notes after the results.", "values": {"band_gap_eV": 0.81, "gap_type": "direct", "valence_top_at": "Γ", "conduction_bottom_at": "Γ", "least_direct_gap_eV": 0.81}, "structure": {"cell": {"a": 5.651, "c": 11.859}, "sites": [["Si", "2b", 0, 0, 0], ["V", "2a", 0, 0, 0.25], ["V", "4c", "1/3", "2/3", 0.25], ["S", "12k", 0.3248, 0, 0.1247]], "relaxed_in": "r²SCAN", "starting_structure": "a guess, made by putting other elements into a known structure and scaling its cell"}, "ground_state": {"method": "r²SCAN", "program": "dft", "energy_above_hull_meV_per_atom": 228, "band_gap_eV": 0.18, "magnetic_order": "antiferromagnetic"}, "notes_on_the_results": {"notes": ["The valence bands are as high at A, to within 0.01 eV.", "The remaining notes are on the crystal's structure and ground state.", "Calculated moments can open a gap as narrow as this crystal's in one that is really a metal, as r²SCAN's do in TaSe₂, though a real gap may also be wider."]}, "run_times": {"this_property": ["HSE06 single point with band energies, 3 runs (20 atoms, 32 k-points, spin-polarised): from 99 s to 2.2 min (both of those: bands at 4 k-points) on 16 vCPUs (AMD EPYC), summing to 5.7 min.", "PBEsol+U single point, 4 runs (20 atoms, 18 k-points, spin-polarised): 14 to 35 s each on 4 vCPUs (AMD EPYC), summing to 96 s.", "PBEsol+U search for the lowest filling of the orbitals (20 atoms, 18 k-points, spin-polarised, light settings): 38 s on 4 vCPUs (AMD EPYC).", "Together these used 1.7 vCPU-hours."]}}